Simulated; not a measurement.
{"material": "amorphous Nb₅₁Bi₄₀Hf₉ oxide", "family": "optical oxide films and glasses", "design": {"base": "Nb", "second": "Hf", "second_percent": 9, "third": "Bi", "third_percent": 40, "fourth": null, "fourth_percent": 0}, "nominal_atomic_percent": {"Bi": 13.09, "Hf": 2.95, "Nb": 16.69, "O": 67.27}, "method": "One cell of this glass, which learned potentials quenched from the melt and DFT then relaxed. One cell's values scatter about the glass's. Springs kept the hot anions from pairing. So fast a quench leaves more disorder than a real glass has, and the composition may really crystallise or unmix. VASP then calculated the cells in r²SCAN+rVV10 at one k-point, without spin. A cell counts as relaxed if no force is over 0.15 eV/Å. A learned potential proposes how the ions follow a strain or a field, and directions in which it slides are pinned. That can leave one cell's modulus a fifth too high. The moduli are Voigt's averages, an upper bound. Neighbours are counted within 1.32 times the cation's usual distance to its three nearest anions, and their means are over the cations. The mean bond length averages each kind of bond's median. The formation energy is from the elements' crystals and molecules, whose runs had their own cutoff and k-meshes, with no correction. The electrons' responses are plain r²SCAN's. The spectrum is of independent electrons on a finer mesh, with the empty bands raised by HSE06's shift. Tauc's line is fitted where α is 30,000 to 200,000 per cm, and no gap is given where it ends well below the cells' lowest transitions. The index is at 633 nm, from ε∞ in a finite field, with that spectrum's dispersion.", "check_against_measurements": {"summary": "Against measurements on dense films and bulk glasses of oxides and oxynitrides, this method's mean error, and its root-mean-square error in a change, were: density 1% low and 5% (45 cases); Young's modulus 18% low and 21% (29 cases); index 1% high and 3% (34 cases); dielectric constant κ 3% low and 37% (76 cases); Tauc gap 13% low and 23% (31 cases, and 1 with no value). Over amorphous materials of all sorts, they were 1% high and 2% for 50 bond lengths, and 1% high and 13% for 53 coordination numbers. No formation energy or thermal conductivity was compared.", "properties": {"density": {"bar": "met", "least_change_taken_as_resolved": "12%"}, "Young's modulus": {"bar": "missed, with an error in a change of 21% (23% among films), against a bar of 11% and 64% for predicting no change", "least_change_taken_as_resolved": "26%"}, "refractive index": {"bar": "missed, with an error in a change of 4.1% among films, against a bar of 3.5% and 19% for predicting no change", "least_change_taken_as_resolved": "7%"}, "dielectric constant κ": {"bar": "missed, with an error in a change of 37% (45% among films), against a bar of 15% and 90% for predicting no change", "least_change_taken_as_resolved": "57%"}, "Tauc gap": {"bar": "missed, with an error in a change of 23%, against a bar of 9% and 39% for predicting no change", "least_change_taken_as_resolved": "26%"}, "mean bond length": {"bar": "missed, with an error in a change of 2.7% among films, against a bar of 2% and 22% for predicting no change", "least_change_taken_as_resolved": "4%"}, "mean coordination number": {"bar": "missed, with an error in a change of 13% (15% among films), against a bar of 10% and 69% for predicting no change", "least_change_taken_as_resolved": "17%"}}}, "atoms_in_the_cell": {"Bi": 13, "Hf": 3, "Nb": 17, "O": 68}, "density_g_per_cm3": 6.809, "youngs_modulus_gpa": 75.257, "mean_coordination": 5.97, "mean_bond_length_angstrom": 2.139, "formation_energy_ev_per_atom": -2.491, "bulk_modulus_gpa": 54.968, "shear_modulus_gpa": 29.586, "hse06_gap_between_levels_at_gamma_ev": 3.659, "failures": ["It gave no response to a field. The electrons didn't reach self-consistency."], "structure_from_the_learned_potential": {"cubic_cell_side_angstrom": 11.457, "positions_angstrom": {"Bi": [[6.639, 7.509, 7.097], [9.684, 2.21, 10.191], [3.965, 4.693, 6.336], [1.574, 6.092, 4.199], [4.629, 10.031, 11.015], [8.808, 4.425, 4.399], [10.254, 7.854, 2.829], [3.891, 1.688, 8.323], [10.213, 9.297, 10.852], [0.65, 2.952, 6.293], [9.954, 0.27, 2.801], [4.364, 4.96, 10.38], [7.553, 11.095, 9.272]], "Hf": [[6.604, 1.298, 3.626], [8.121, 5.014, 0.454], [5.387, 10.787, 6.192]], "Nb": [[8.911, 10.581, 5.918], [0.131, 5.668, 0.434], [4.4, 9.414, 3.403], [6.279, 2.288, 11.374], [10.242, 7.683, 6.479], [7.416, 9.831, 1.568], [3.238, 8.404, 7.112], [4.243, 3.753, 2.574], [1.329, 5.595, 8.372], [7.133, 2.179, 7.24], [6.669, 6.545, 2.878], [6.732, 7.379, 10.3], [1.481, 11.339, 10.44], [0.736, 2.774, 2.691], [0.374, 10.761, 7.223], [3.042, 1.343, 4.531], [1.602, 10.419, 2.077]], "O": [[2.804, 10.869, 0.494], [10.115, 4.656, 11.437], [0.537, 10.052, 0.289], [5.568, 3.149, 7.507], [2.688, 2.439, 2.713], [2.947, 11.192, 3.419], [6.49, 1.132, 5.725], [9.373, 0.153, 10.517], [10.98, 6.84, 4.9], [6.817, 6.674, 0.904], [10.32, 2.38, 2.837], [0.816, 3.938, 1.28], [2.766, 2.843, 6.072], [0.768, 0.689, 2.095], [8.587, 0.402, 7.369], [5.646, 10.866, 4.052], [8.472, 0.225, 4.473], [0.67, 4.144, 4.055], [5.81, 4.905, 2.628], [4.044, 9.375, 5.242], [7.355, 9.252, 11.232], [3.465, 4.8, 3.926], [3.131, 4.68, 8.449], [10.652, 7.359, 0.391], [5.186, 7.679, 3.373], [3.911, 6.985, 6.179], [4.945, 7.884, 10.876], [3.663, 0.426, 6.074], [3.057, 11.35, 9.406], [7.605, 8.481, 2.806], [6.255, 0.44, 10.988], [3.616, 4.383, 1.001], [0.455, 6.357, 2.271], [7.648, 2.002, 9.206], [5.647, 2.242, 1.676], [4.737, 2.229, 4.062], [9.427, 9.744, 1.37], [0.759, 1.485, 10.611], [1.648, 9.536, 6.626], [1.761, 5.29, 6.371], [0.353, 10.399, 9.169], [0.995, 1.024, 7.486], [1.266, 5.804, 10.405], [4.694, 2.664, 10.249], [8.26, 3.369, 6.507], [4.771, 9.304, 7.691], [5.912, 6.287, 8.936], [8.285, 6.278, 10.395], [10.797, 11.264, 5.724], [7.674, 0.22, 2.096], [6.344, 4.303, 11.149], [2.878, 8.918, 2.412], [8.582, 5.563, 2.383], [7.314, 6.015, 4.591], [8.208, 2.784, 0.251], [0.003, 6.894, 7.704], [8.717, 6.824, 6.905], [5.664, 0.442, 8.021], [2.515, 7.47, 8.482], [0.327, 4.092, 8.374], [7.587, 2.956, 3.697], [0.263, 9.493, 2.984], [10.155, 9.46, 7.384], [7.18, 9.72, 6.326], [7.322, 8.503, 8.846], [1.157, 1.581, 4.542], [9.493, 8.942, 5.01], [5.413, 9.92, 1.624]]}}, "structure_relaxed_by_dft": {"cubic_cell_side_angstrom": 11.302, "positions_angstrom": {"Bi": [[6.589, 7.348, 6.922], [9.605, 2.271, 9.941], [4.02, 4.621, 6.235], [1.635, 6.116, 4.184], [4.404, 9.847, 10.824], [8.859, 4.233, 4.286], [10.044, 7.795, 2.933], [3.805, 1.627, 8.118], [10.031, 9.176, 10.688], [0.637, 3.074, 6.257], [9.442, 0.796, 1.897], [4.326, 5.158, 10.225], [7.43, 10.849, 9.107]], "Hf": [[6.444, 1.248, 3.467], [8.068, 4.858, 0.513], [5.377, 10.557, 6.055]], "Nb": [[8.787, 10.613, 5.599], [0.182, 5.607, 0.485], [4.257, 9.192, 3.32], [6.111, 2.192, 11.081], [10.147, 7.662, 6.483], [7.242, 9.59, 1.575], [3.176, 8.326, 7.072], [4.195, 3.72, 2.468], [1.356, 5.549, 8.351], [7.107, 2.067, 7.125], [6.62, 6.418, 2.921], [6.757, 7.204, 10.152], [1.401, 11.29, 10.382], [0.737, 2.766, 2.736], [0.336, 10.688, 7.2], [3.024, 1.345, 4.519], [1.464, 10.338, 2.155]], "O": [[2.73, 10.892, 0.569], [10.043, 4.501, 11.301], [0.496, 9.959, 0.35], [5.475, 2.984, 7.233], [2.706, 2.361, 2.675], [2.851, 11.013, 3.44], [6.654, 0.93, 5.546], [9.23, 0.222, 10.508], [10.87, 6.817, 4.884], [6.957, 6.641, 0.946], [10.13, 2.653, 2.903], [0.885, 3.894, 1.309], [2.78, 2.797, 6.058], [0.558, 0.759, 2.13], [8.507, 0.445, 7.272], [5.529, 10.662, 3.91], [8.541, 0.145, 3.935], [0.71, 4.152, 4.083], [5.84, 4.771, 2.504], [3.966, 9.199, 5.184], [7.214, 9.074, 11.055], [3.467, 4.743, 3.887], [3.122, 4.628, 8.312], [10.495, 7.234, 0.32], [5.038, 7.448, 3.353], [3.735, 6.879, 6.112], [4.931, 7.379, 10.734], [3.653, 0.388, 6.05], [2.967, 11.143, 9.315], [7.463, 8.361, 2.952], [5.863, 0.262, 10.695], [3.531, 4.463, 0.991], [0.485, 6.313, 2.277], [7.409, 1.965, 9.15], [5.469, 2.187, 1.586], [4.721, 2.223, 4.1], [9.227, 9.657, 1.407], [0.585, 1.577, 10.546], [1.568, 9.421, 6.582], [1.688, 5.178, 6.32], [0.281, 10.289, 9.152], [1.02, 1.072, 7.531], [1.403, 5.745, 10.354], [4.608, 2.596, 10.069], [8.264, 3.254, 6.444], [4.761, 9.157, 7.618], [5.927, 6.1, 8.705], [8.209, 6.006, 10.183], [10.622, 11.28, 5.727], [7.222, 0.19, 1.802], [6.273, 4.196, 11.025], [2.73, 8.76, 2.332], [8.585, 5.457, 2.427], [7.24, 5.867, 4.603], [8.177, 2.638, 0.325], [0.086, 6.891, 7.684], [8.666, 6.715, 6.861], [5.657, 0.37, 7.84], [2.561, 7.41, 8.518], [0.28, 4.088, 8.392], [7.535, 2.83, 3.53], [0.246, 9.358, 3.078], [9.984, 9.405, 7.341], [7.171, 9.573, 6.177], [7.276, 8.366, 8.693], [1.155, 1.612, 4.546], [9.441, 8.911, 4.94], [5.243, 9.59, 1.556]]}}, "run_times": ["melt and quench on the learned potential PET-MAD-S 1.6 (with VASP's single points, to correct its pressure), 6 runs (100 to 101 atoms): 10,911 to 14,157 s each on 4 vCPUs (AMD EPYC, Intel Xeon).", "r²SCAN+rVV10 relaxation in VASP, 6 runs (100 to 101 atoms): 651 to 1,829 s each on 16 vCPUs (AMD EPYC, Intel Xeon).", "r²SCAN response to a field in VASP, with no result, 2 runs: 6,465 to 8,384 s each on 16 vCPUs (AMD EPYC).", "r²SCAN+rVV10 elastic constants in VASP, 6 runs (100 to 101 atoms): 1,032 to 2,048 s each on 16 vCPUs (AMD EPYC, Intel Xeon).", "HSE06 levels in VASP, 4 runs (100 to 101 atoms): 288 to 379 s each on 16 vCPUs (AMD EPYC, Intel Xeon).", "r²SCAN optical spectrum in VASP, 4 runs (100 to 101 atoms): 1,030 to 1,299 s each on 16 vCPUs (AMD EPYC).", "r²SCAN response to a field in VASP, 2 runs (101 atoms): 1,422 to 8,030 s each on 16 vCPUs (AMD EPYC, Intel Xeon).", "r²SCAN response to a field in VASP (again, by damped steps, as the Born charges had missed their sum rule), with no result: 6,244 s on 16 vCPUs (Intel Xeon).", "r²SCAN response to a field in VASP (again, by damped steps, as the Born charges had missed their sum rule) (101 atoms): 3,561 s on 16 vCPUs (Intel Xeon).", "r²SCAN+rVV10 force constants in VASP (101 atoms): 770 s on 16 vCPUs (Intel Xeon)."]}